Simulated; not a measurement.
{"formula": "AsHS2", "space_group": "Pna2_1", "property": "effective masses", "method": {"name": "r²SCAN+rVV10 without spin–orbit coupling or phonons, as the bare bands' conductivity masses, averaged over each edge's carriers at 300 K", "program": "The DFT code and BoltzTraP2 26.3.1", "known_error": "In our tests against HSE06 with spin–orbit coupling, r²SCAN's mean masses were 8% off for the electrons of 12 semiconductors and 13% off for the holes of nine, which were mostly too light."}, "notes": ["A carrier's mass is the harmonic mean over directions.", "The distance to the next band is the least at one k-point, among the states within 0.1 eV of the edge.", "Coordinates of k are in the reciprocal axes of the conventional cell.", "The remaining notes are on the crystal's structure and ground state.", "The gap in r²SCAN+rVV10 is typically 20 to 30% too narrow, by our tests."], "caution": "The crystal's structure or ground state is in some doubt; see the notes after the results.", "structure": {"cell": {"a": 8.267, "b": 9.175, "c": 4.131}, "sites": [["As", "4a", 0.0909, 0.1359, 0], ["H", "4a", 0.085, 0.4107, 0.2153], ["S", "4a", 0.0212, 0.6892, 0.8289], ["S", "4a", 0.1555, 0.9522, 0.3578]], "relaxed_in": "r²SCAN+rVV10", "starting_structure": "a calculated one from the Alexandria database"}, "values": {"electron_mass_mₑ": 1.4, "electron_masses_by_direction_mₑ": {"along b": 1.1, "along a": 1.4, "along c": 1.8}, "electron_density_of_states_mass_mₑ": 3.3, "effective_density_of_conduction_states_at_300_K_per_cm3": 1.5e+20, "conduction_bottom_at": "near k = (0.2, 0.33, 0)", "distance_to_the_next_conduction_band_eV": 0.0, "hole_mass_mₑ": 2.4, "hole_masses_by_direction_mₑ": {"along c": 1.5, "along b": 2.2, "along a": 7.2}, "hole_density_of_states_mass_mₑ": 6.0, "effective_density_of_valence_states_at_300_K_per_cm3": 3.7e+20, "valence_top_at": "near k = (0, 0.26, 0.23)", "distance_to_the_next_valence_band_eV": 0.0}, "ground_state": {"method": "r²SCAN+rVV10", "program": "dft", "energy_above_hull_meV_per_atom": 1, "magnetic_order": "none"}, "notes_on_the_results": {"notes": ["The remaining notes are on the crystal's structure and ground state.", "The crystal's relaxation moved far from the starting structure."]}, "run_times": {"this_property": ["r²SCAN+rVV10 single point with band energies, 6 runs (16 atoms, 36 k-points): from 13 s (bands at 45 k-points) to 35 s (bands at 320 k-points) on 16 vCPUs (Intel Xeon), summing to 2.5 min.", "r²SCAN+rVV10 single point with band energies (16 atoms, 36 k-points, bands at 2 k-points): 6 s on 4 vCPUs (AMD EPYC).", "BoltzTraP2, band interpolation and Boltzmann transport (16 atoms, 8 bands, 755 irreducible k-points): 36 s on 4 vCPUs (AMD EPYC).", "Together these used 42 vCPU-minutes."]}}